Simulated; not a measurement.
{"formula": "V2FePd8", "space_group": "C2/m", "property": "relaxed structure and formation energy", "method": {"name": "r²SCAN", "program": "dft", "known_error": "On magnetic metals in our tests, it missed measured formation enthalpies by 0.08 eV per atom and volumes by 2% on average. Its competing phases and elements may have used any of our builds. Put on one zero, their energies agreed within 0.13 meV per atom in nine of ten, but about one magnetic run in fifty ended in another state."}, "notes": ["A learned potential took the relaxation's first steps, and DFT finished it. No distortion of lower symmetry was looked for, except any that an order of spins or orbitals brings, so the crystal may be unstable against one.", "The hull is built from a list of measured and predicted phases of these elements, in the same method. Most of those were relaxed by a learned potential and then loosely by DFT, which in a few left the potential's cell as it was.", "In our tests the cohesive energies of 22 transition metals missed by 0.4 eV per atom on average, and a compound carries its elements' errors in proportion.", "The states at the Fermi level are averaged over about 0.1 eV.", "A label such as Pd1 counts that element's sites, in the structure's order.", "The formation energy is relative to bcc V, ferromagnetic bcc Fe and fcc Pd (ferromagnetic in r²SCAN, unlike the real metal; the moments lower that metal by about 10 meV per Pd atom).", "Our list of phases has no other structure of this formula, so none was compared.", "r²SCAN puts the magnetic metals Cr, Fe and Co too low in energy beside many of their compounds, so one that has been made can seem unstable, most of all where that element is among its competing phases. In our tests, the formation energies of CoSb, Co₂P, Zr₂Co, HfCo₂, FeGe, FeSi and Cr₃Si lay about 0.1 to 0.2 eV per atom above measured ones, but those of Pt's alloys with Cr or Fe (CrPt₃, FePt, FePt₃ and Fe₃Pt) lay about as far below.", "r²SCAN can give a metal moments that are too large, or that the real one lacks, and can choose the wrong order."], "values": {"formation_energy_eV_per_atom": -0.217, "energy_above_hull_meV_per_atom": 34, "cohesive_energy_eV_per_atom": 4.47, "band_gap_eV": 0.0, "states_at_fermi_level_per_eV_per_atom": 0.79, "unenhanced_sommerfeld_coefficient_mJ_per_K2_per_mol_of_atoms": 1.86, "density_g_per_cm3": 10.49, "volume_Å3_per_atom": 14.52, "magnetic_order": "ferrimagnetic", "kind_of_order_is_decided_in_this_method": true, "net_moment_μB_per_formula_unit": 0.13, "dimensions_of_bonding": 3, "is_polar": false, "nearest_neighbours_Å": {"V–Pd": 2.65, "Fe–Pd": 2.67}, "neighbours": {"V": "10 Pd at 2.65 to 2.74 Å and 2 V at 2.87 Å [cuboctahedron]", "Fe": "12 Pd at 2.67 to 2.82 Å [cuboctahedron]", "Pd1": "3 V (2 at 2.67 and 1 at 2.73 Å), 8 Pd at 2.70 to 2.88 Å and 1 Fe at 2.74 Å [cuboctahedron]", "Pd2": "3 V (1 at 2.66 and 2 at 2.74 Å), 1 Fe at 2.67 Å and 8 Pd at 2.72 to 2.76 Å [cuboctahedron]", "Pd3": "3 V (1 at 2.65 and 2 at 2.69 Å), 7 Pd at 2.70 to 2.79 Å and 2 Fe at 2.82 Å [cuboctahedron]", "Pd4": "1 V at 2.68 Å, 2 Fe at 2.71 Å and 9 Pd at 2.73 to 2.83 Å [cuboctahedron]"}, "shortest_distances_of_other_pairs_Å": {"V–Fe": 3.88, "Fe–Fe": 3.92}, "lowest_mixture_of_other_formulas": [{"formula": "VPd3", "space_group": "I4/mmm", "share_of_atoms": 0.591, "formation_energy_eV_per_atom": -0.278, "structure_is_from": "the Materials Project"}, {"formula": "VFe2Pd6", "space_group": "Fmmm", "share_of_atoms": 0.307, "formation_energy_eV_per_atom": -0.229, "structure_is_from": "Alexandria"}, {"formula": "Fe2Pd7", "space_group": "Fmmm", "share_of_atoms": 0.102, "formation_energy_eV_per_atom": -0.157, "structure_is_by_analogy": true}], "energy_above_that_mixture_meV_per_atom": 34}, "structure": {"cell": {"a": 13.866, "b": 3.916, "c": 6.112, "beta": 105.65}, "sites": [["V", "4i", 0.2774, 0, 0.3562], ["Fe", "2a", 0, 0, 0], ["Pd", "4i", 0.0969, 0, 0.455], ["Pd", "4i", 0.1796, 0, 0.917], ["Pd", "4i", 0.3564, 0, 0.8027], ["Pd", "4i", 0.4558, 0, 0.2645]], "relaxed_in": "r²SCAN", "before_relaxation": {"source": "a calculated one from the Alexandria database", "space_group": "C2/m", "cell": {"a": 13.923, "b": 3.919, "c": 6.184, "beta": 106.09}, "sites": [["V", "4i", 0.2765, 0, 0.3535], ["Fe", "2a", 0, 0, 0], ["Pd", "4i", 0.0998, 0, 0.4573], ["Pd", "4i", 0.1804, 0, 0.9164], ["Pd", "4i", 0.3562, 0, 0.8027], ["Pd", "4i", 0.4557, 0, 0.2666]]}}, "run_times": {"relaxation_and_ground_state": ["The learned potential PET-OMat, first guess at the structure, which DFT may not use (11 atoms): 7 s on 4 vCPUs (AMD EPYC).", "r²SCAN single point, 2 runs (11 atoms): 31 s (72 k-points, spin-polarised) and 32 s (336 k-points, light settings) on 4 vCPUs (Intel Xeon).", "r²SCAN single point, 19 runs (spin-polarised): from 9 s (11 atoms, 336 k-points, light settings) to 72 s (22 atoms, 144 k-points, light settings) on 16 vCPUs, summing to 11 min.", "r²SCAN relaxation, 3 runs (spin-polarised): from 21 s (11 atoms, 240 k-points, 5 steps) to 79 s (22 atoms, 120 k-points, 4 steps) on 16 vCPUs, summing to 2.3 min.", "r²SCAN single point with band energies (11 atoms, 588 k-points, bands at 404 k-points, spin-polarised): 1.8 min on 16 vCPUs (Intel Xeon).", "Together these used 4.0 vCPU-hours."]}}